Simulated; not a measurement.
{"formula": "Nd3AgSiS7", "space_group": "P6_3", "property": "infrared spectrum", "method": {"name": "r²SCAN, from the harmonic vibrations at Γ and the Born charges", "program": "our DFT code", "known_error": "In our tests of r²SCAN on 200 measured infrared and Raman lines of 41 crystals, half of the frequencies were within 1.6% and nine in ten within 7%, soft ones worst, but no intensity was compared with a measurement; none of those tests used our PAW files with 4f in the core."}, "notes": ["By symmetry, the optical modes are 12E2, seen in Raman spectra alone; 11A + 11E1, seen in both Raman and infrared spectra; and 12B, seen in neither.", "Only a few kinds of bond are examined in naming a mode's motion, so it may also stretch others.", "The lines are at their harmonic, transverse frequencies. Stability away from Γ wasn't calculated. Intensities are areas, averaged over directions and for a mole of the formula as it's written. A relative one has the largest as 100, and is null where symmetry forbids the line. Brackets give the direction of the field that is absorbed. Only the main shares of the kinetic energy are given.", "The remaining notes are on the crystal's structure and ground state.", "Nd is calculated as trivalent, with its 4f electrons held in the core, so their moment and levels are left out. Its PAW file is pslibrary's, regenerated with an added f projector that was set by agreement with VASP.", "r²SCAN puts Cu's and Ag's filled d levels too high, so such a compound's gap is typically 0.6 to 1.1 eV too narrow, and can close."], "structure": {"cell": {"a": 10.33, "c": 5.756}, "sites": [["Ag", "2a", 0, 0, 0], ["Nd", "6c", 0.1228, 0.3598, 0.4626], ["Si", "2b", "1/3", "2/3", 0.8732], ["S", "2b", "1/3", "2/3", 0.2383], ["S", "6c", 0.09, 0.2673, 0.9762], ["S", "6c", 0.1163, 0.5915, 0.7289]], "relaxed_in": "r²SCAN", "starting_structure": "a calculated one from the Materials Project"}, "values": {"infrared_active_lines": 22, "strongest_line_cm-1": 492, "its_intensity_km_per_mol": 1015, "total_intensity_km_per_mol": 5372, "highest_polar_longitudinal_frequency_cm-1": 565, "lines": [{"frequency_cm-1": 37, "symmetry": "A (∥ c)", "relative_intensity": 0, "raman_active": true, "kinetic_energy": "Ag 84%"}, {"frequency_cm-1": 55, "symmetry": "A (∥ c)", "relative_intensity": 0, "raman_active": true, "kinetic_energy": "Nd 85%"}, {"frequency_cm-1": 76, "symmetry": "E1 (⊥ c)", "relative_intensity": 0, "raman_active": true, "kinetic_energy": "Nd 86%"}, {"frequency_cm-1": 79, "symmetry": "E2", "relative_intensity": null, "raman_active": true, "kinetic_energy": "Nd 59%, Ag 28%"}, {"frequency_cm-1": 86, "symmetry": "E2", "relative_intensity": null, "raman_active": true, "kinetic_energy": "Nd 61%, Ag 24%"}, {"frequency_cm-1": 89, "symmetry": "B", "relative_intensity": null, "raman_active": false, "kinetic_energy": "Nd 89%"}, {"frequency_cm-1": 90, "symmetry": "E1 (⊥ c)", "relative_intensity": 2, "raman_active": true, "kinetic_energy": "Nd 48%, Ag 41%"}, {"frequency_cm-1": 90, "symmetry": "B", "relative_intensity": null, "raman_active": false, "kinetic_energy": "Nd 84%"}, {"frequency_cm-1": 94, "symmetry": "E2", "relative_intensity": null, "raman_active": true, "kinetic_energy": "Nd 60%, Ag 29%"}, {"frequency_cm-1": 107, "symmetry": "E2", "relative_intensity": null, "raman_active": true, "kinetic_energy": "Nd 91%"}, {"frequency_cm-1": 115, "symmetry": "E1 (⊥ c)", "relative_intensity": 0, "raman_active": true, "kinetic_energy": "Nd 51%, Ag 24%, S 22%"}, {"frequency_cm-1": 123, "symmetry": "B", "relative_intensity": null, "raman_active": false, "kinetic_energy": "Nd 84%"}, {"frequency_cm-1": 132, "symmetry": "B", "relative_intensity": null, "raman_active": false, "kinetic_energy": "Ag 93%"}, {"frequency_cm-1": 133, "symmetry": "A (∥ c)", "relative_intensity": 3, "raman_active": true, "kinetic_energy": "S 53%, Nd 38%"}, {"frequency_cm-1": 138, "symmetry": "E1 (⊥ c)", "relative_intensity": 75, "raman_active": true, "kinetic_energy": "S 49%, Nd 35%"}, {"frequency_cm-1": 145, "symmetry": "E2", "relative_intensity": null, "raman_active": true, "kinetic_energy": "S 61%, Si 20%, Nd 17%", "motion": "shifts SiS₄ groups"}, {"frequency_cm-1": 151, "symmetry": "A (∥ c)", "relative_intensity": 3, "raman_active": true, "kinetic_energy": "Nd 65%, S 32%"}, {"frequency_cm-1": 164, "symmetry": "B", "relative_intensity": null, "raman_active": false, "kinetic_energy": "S 63%, Nd 27%", "motion": "shifts SiS₄ groups"}, {"frequency_cm-1": 168, "symmetry": "A (∥ c)", "relative_intensity": 59, "raman_active": true, "kinetic_energy": "S 72%, Nd 25%"}, {"frequency_cm-1": 171, "symmetry": "E1 (⊥ c)", "relative_intensity": 16, "raman_active": true, "kinetic_energy": "S 93%"}, {"frequency_cm-1": 176, "symmetry": "E2", "relative_intensity": null, "raman_active": true, "kinetic_energy": "S 94%", "motion": "turns SiS₄ groups"}, {"frequency_cm-1": 192, "symmetry": "E1 (⊥ c)", "relative_intensity": 22, "raman_active": true, "kinetic_energy": "S 89%"}, {"frequency_cm-1": 197, "symmetry": "A (∥ c)", "relative_intensity": 47, "raman_active": true, "kinetic_energy": "S 83%, Nd 17%"}, {"frequency_cm-1": 201, "symmetry": "B", "relative_intensity": null, "raman_active": false, "kinetic_energy": "S 93%"}, {"frequency_cm-1": 208, "symmetry": "E1 (⊥ c)", "relative_intensity": 47, "raman_active": true, "kinetic_energy": "S 94%"}, {"frequency_cm-1": 211, "symmetry": "E2", "relative_intensity": null, "raman_active": true, "kinetic_energy": "S 96%"}, {"frequency_cm-1": 223, "symmetry": "E2", "relative_intensity": null, "raman_active": true, "kinetic_energy": "S 94%", "motion": "bends SiS₄ groups"}, {"frequency_cm-1": 229, "symmetry": "B", "relative_intensity": null, "raman_active": false, "kinetic_energy": "S 94%"}, {"frequency_cm-1": 230, "symmetry": "A (∥ c)", "relative_intensity": 1, "raman_active": true, "kinetic_energy": "S 93%", "motion": "turns SiS₄ groups"}, {"frequency_cm-1": 232, "symmetry": "E2", "relative_intensity": null, "raman_active": true, "kinetic_energy": "S 96%"}, {"frequency_cm-1": 236, "symmetry": "E1 (⊥ c)", "relative_intensity": 54, "raman_active": true, "kinetic_energy": "S 86%", "motion": "bends SiS₄ groups"}, {"frequency_cm-1": 248, "symmetry": "B", "relative_intensity": null, "raman_active": false, "kinetic_energy": "S 97%"}, {"frequency_cm-1": 274, "symmetry": "E2", "relative_intensity": null, "raman_active": true, "kinetic_energy": "S 86%"}, {"frequency_cm-1": 283, "symmetry": "A (∥ c)", "relative_intensity": 7, "raman_active": true, "kinetic_energy": "S 90%"}, {"frequency_cm-1": 284, "symmetry": "B", "relative_intensity": null, "raman_active": false, "kinetic_energy": "S 98%", "motion": "stretches Ag–S"}, {"frequency_cm-1": 284, "symmetry": "E1 (⊥ c)", "relative_intensity": 20, "raman_active": true, "kinetic_energy": "S 90%"}, {"frequency_cm-1": 301, "symmetry": "B", "relative_intensity": null, "raman_active": false, "kinetic_energy": "S 87%", "motion": "bends SiS₄ groups"}, {"frequency_cm-1": 304, "symmetry": "A (∥ c)", "relative_intensity": 8, "raman_active": true, "kinetic_energy": "S 93%"}, {"frequency_cm-1": 310, "symmetry": "E2", "relative_intensity": null, "raman_active": true, "kinetic_energy": "S 91%", "motion": "stretches Ag–S"}, {"frequency_cm-1": 313, "symmetry": "E1 (⊥ c)", "relative_intensity": 2, "raman_active": true, "kinetic_energy": "S 91%", "motion": "stretches Ag–S"}, {"frequency_cm-1": 393, "symmetry": "B", "relative_intensity": null, "raman_active": false, "kinetic_energy": "S 99%", "motion": "stretches Si–S symmetrically"}, {"frequency_cm-1": 394, "symmetry": "A (∥ c)", "relative_intensity": 0, "raman_active": true, "kinetic_energy": "S 100%", "motion": "stretches Si–S symmetrically"}, {"frequency_cm-1": 492, "symmetry": "E1 (⊥ c)", "relative_intensity": 100, "raman_active": true, "kinetic_energy": "Si 62%, S 38%", "motion": "stretches Si–S antisymmetrically"}, {"frequency_cm-1": 509, "symmetry": "E2", "relative_intensity": null, "raman_active": true, "kinetic_energy": "Si 61%, S 38%", "motion": "stretches Si–S antisymmetrically"}, {"frequency_cm-1": 547, "symmetry": "A (∥ c)", "relative_intensity": 61, "raman_active": true, "kinetic_energy": "Si 61%, S 39%", "motion": "stretches Si–S antisymmetrically"}, {"frequency_cm-1": 552, "symmetry": "B", "relative_intensity": null, "raman_active": false, "kinetic_energy": "Si 63%, S 37%", "motion": "stretches Si–S antisymmetrically"}]}, "ground_state": {"method": "r²SCAN", "program": "our DFT code", "energy_above_hull_meV_per_atom": 0, "magnetic_order_without_4f_moments": "none"}, "notes_on_the_results": {"notes": ["The Born charges, as means over directions and each element's atoms, are 0.51 for Ag, 4.09 for Nd, 2.95 for Si and −2.25 for S. A line's dipole needn't follow from the mean Born charges, since their principal values run from 3.33 to 4.91 for Nd and from −2.84 to −1.59 for S."]}, "run_times": {"this_property": ["Our DFT code, r²SCAN DFPT Γ-point phonons, permittivity and Born charges with their ground state (24 atoms, 45 k-points, 288-point k-mesh for the field's response in a reduced basis): 22 min on 16 vCPUs (AMD EPYC)."]}}